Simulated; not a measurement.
{"formula": "Cs2LiTiCl6", "space_group": "Immm", "property": "orbital make-up of the electronic states", "method": {"name": "r²SCAN+U+rVV10 (U = 1.4 eV on Ti), with Löwdin's projections of the states", "program": "our DFT code", "known_error": "In our tests on eleven compounds of Cr to Ni, VASP's U, which acts on other orbitals than our DFT code's, gave the d states 1 to 9 points more of the valence edge, in one made the lowest empty state another band's, and moved the d states' centre up by up to 0.4 eV and the anion's p down by up to 0.6 in the five where those were compared, while another choice of orbitals often changes a share by 10 to 60% of itself."}, "notes": ["Our DFT code projects the states on free atoms' orbitals, made orthogonal by Löwdin's method, and our own script averages over energy, so counts and shares are approximate.", "A shell's centre is the mean energy of the middle 80% of its filled states, over all its element's atoms, and its marks are the means around their 10% and 90% points. Its count includes its share of the bonds, so a formally empty shell has one too.", "Energies are from the valence-band top, and states are counted down to −17 eV. A shell may have gaps between its marks, so its centre is a mean and needn't be a level. Weight in a distant band can pull a mark far out, and the centre too.", "The U lowers the filled states of the shell that it acts on and raises the empty ones, so these figures depend on its size.", "The shares of the highest filled and the lowest empty state are means over any states that are degenerate with them. Those within 0.3 eV can differ, since a flatter band nearby can outweigh that state.", "The rest of the states lies in shells that aren't named, such as most elements' outer s, or in no orbital, as between the atoms. Most metals' empty p shells aren't projected on, so their neighbours' counts and shares take in part of that weight.", "The empty d shell of Cs isn't projected on, so the other atoms' shares take in part of that weight.", "These states are calculated without spin–orbit coupling, which would split Cs 5p.", "The remaining notes are on the crystal's structure and ground state.", "In our tests on five chlorides and bromides, the gap in r²SCAN with a U was up to 1.5 eV too narrow.", "r²SCAN+U+rVV10 can choose the wrong magnetic order, or give one to a crystal that really has none.", "A U can give moments to a compound with one d electron that really has none, as it does the metal SrVO₃, and VO₂, whose ions really pair.", "With a U, an order of the d orbitals can distort a crystal far more than it really does."], "caution": "The crystal's structure or ground state is in some doubt; see the notes after the results.", "structure": {"cell": {"a": 7.117, "b": 7.165, "c": 10.124}, "sites": [["Cs", "4i", 0, 0, 0.251], ["Li", "2b", 0, 0.5, 0.5], ["Ti", "2d", 0.5, 0, 0.5], ["Cl", "4j", 0.5, 0, 0.2562], ["Cl", "8n", 0.2402, 0.2577, 0]], "relaxed_in": "r²SCAN+U+rVV10 (U = 1.4 eV on Ti)", "starting_structure": "a calculated one from the Alexandria database"}, "values": {"filled_shells": {"Cs 5p": {"electrons_per_atom": 6.0, "centre_eV": -7.24, "lower_mark_eV": -7.4, "upper_mark_eV": -6.6}, "Ti 3d": {"electrons_per_atom": 2.4, "centre_eV": -2.61, "lower_mark_eV": null, "upper_mark_eV": -0.1}, "Cl 3p": {"electrons_per_atom": 5.6, "centre_eV": -2.92, "lower_mark_eV": -4.3, "upper_mark_eV": -1.9}}, "shares_within_0.3_eV_of_the_valence_band_top_percent": {"Ti 3d": 75, "Cl 3p": 24, "the rest": 2}, "shares_within_0.3_eV_of_the_conduction_band_bottom_percent": {"Ti 3d": 87, "Cl 3p": 11, "the rest": 3}, "shares_of_the_highest_filled_state_percent": {"Ti 3d": 72, "Cl 3p": 27, "the rest": 1}, "shares_of_the_lowest_empty_state_percent": {"Ti 3d": 87, "Cl 3p": 8, "the rest": 5}, "other_spins_edge_below_the_valence_band_top_eV": 1.56, "other_spins_edge_above_the_conduction_band_bottom_eV": 0.66, "top_and_bottom_have_opposite_spins": false}, "ground_state": {"method": "r²SCAN+U+rVV10", "program": "our DFT code", "energy_above_hull_meV_per_atom": 0, "magnetic_order": "ferromagnetic", "kind_of_order_is_decided_in_this_method": false}, "notes_on_the_results": {"notes": ["Part of Ti 3d lies far down, among the s bands, which pull its lower mark down to −7.3 eV, so that isn't given as a value.", "The highest energy at which Cs 5p holds most of the states is −7.10 eV, and the next band begins 1.75 eV above that.", "The remaining notes are on the crystal's structure and ground state.", "The crystal's structure is within 0.1 Å of space group Fm-3m.", "The crystal's relaxation began in space group Fm-3m with 10 atoms in the primitive cell, and didn't keep that symmetry.", "The magnetic order is undecided, since the lowest states are too close to rank with confidence. The spins lie 7.1 Å or more apart and hardly couple, so they would be paramagnetic at all but the lowest temperatures.", "The gap depends on the order: in r²SCAN+U+rVV10 and on the same k-points, another state, with opposed spins and no net moment, has a gap that is 0.20 eV wider.", "The electrons with a U may settle in several states, and this is the lowest that a search found in this cell."]}, "run_times": {"this_property": ["Our DFT code, r²SCAN+U+rVV10 single point with density of states (10 atoms, 5×5×5 k-mesh, 11×11×11 k-mesh for the density of states, spin-polarised): 75 s on 16 vCPUs (Intel Xeon)."]}}